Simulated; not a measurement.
{"formula": "V3WMo3", "space_group": "P2_1/m", "property": "optical response and colour of a metal", "method": {"name": "r²SCAN", "program": "dft", "known_error": "In our tests on 21 metals, its reflectance near 633 nm missed the measured one by 4 percentage points in the median, but by 19 to 28 in copper, TiN and AuAl₂, and in an earlier test by 38 in VN."}, "notes": ["The spectrum is that of independent particles, without local fields or spin–orbit coupling. The free electrons' damping isn't calculated, but taken as 0.1 eV. The transitions between bands are smeared by 0.1 eV, and their lifetimes, which would smooth peaks and dips, are left out.", "A reflectance is a flat surface's at normal incidence, and the colour is that of its mirror reflection in daylight. They and ε are means over polarisations. The film is free-standing and has that mean ε, and the sunlight is AM1.5G. The sphere is far smaller than the wavelength, and a value for a range is a mean over photon energy.", "The lowest plasmon is taken as the first energy at which ε₁ rises through zero with an ε₂ under 2, or under 5 if that zero is sharp. The strongest peak of energy loss can lie far higher. Over 8 eV ε₁ often grazes zero, so the plasmon can be many eV wide, and another zero could have counted. Its energy hasn't been tested against measurement."], "values": {"unscreened_plasma_energy_of_free_electrons_eV": 5.82, "least_unscreened_plasma_energy_over_polarisations_eV": 5.53, "polarisation_of_plasmon_and_onset": "none, as they are those of the mean ε", "lowest_plasmon_eV": 11.07, "interband_onset_eV": null, "reflectance_percent": {"450 nm": 56, "550 nm": 59, "633 nm": 61, "650 nm": 61}, "permittivity_at_633_nm": {"ε1": -2.8, "ε2": 28}, "interband_ε2": {"0.5 eV": 99, "0.75 eV": 54, "1 eV": 41, "1.25 eV": 38, "1.5 eV": 33, "2 eV": 27, "3 eV": 22, "5 eV": 17}, "plasmonic_quality_−ε1/ε2_at_633_nm": 0.1, "colour_CIELAB": {"L*": 81, "a*": 0, "b*": 2, "C*": 2}, "sunlight_absorbed_by_an_opaque_piece_percent": 34, "daylight_through_a_10_nm_film_percent": 15, "width_of_hyperbolic_range_eV": 0.0, "absorption_of_a_small_sphere_in_water_um2_per_um3": {"400 to 700 nm": 10, "700 to 1350 nm": 3.7}, "mean_interband_ε2_from_800_to_2500_nm": 48}, "structure": {"cell": {"a": 6.714, "b": 4.355, "c": 7.526, "beta": 111.92}, "sites": [["V", "2e", 0.0722, 0.25, 0.1079], ["V", "2e", 0.3551, 0.25, 0.5338], ["V", "2e", 0.9269, 0.25, 0.3926], ["W", "2e", 0.7897, 0.25, 0.6775], ["Mo", "2e", 0.2101, 0.25, 0.8177], ["Mo", "2e", 0.4997, 0.25, 0.2543], ["Mo", "2e", 0.6468, 0.25, 0.9643]], "relaxed_in": "r²SCAN", "starting_structure": "a calculated one from the Alexandria database"}, "ground_state": {"method": "r²SCAN", "program": "dft", "energy_above_hull_meV_per_atom": 19, "magnetic_order": "none"}, "notes_on_the_results": {"notes": ["The free electrons' plasma energy is 5.82 eV (6.0 along b, 5.9 along c and 5.5 perpendicular to the bc plane). The mean ε₁ first rises through zero at 2.87 eV, but with an ε₂ of 22 that is too damped to count as a plasmon. The lowest zero that is sharp, or has little loss, is the plasmon at 11.07 eV.", "The mean ε₂ of the transitions between bands is already over 1 at 0.3 eV, the lowest energy that is looked at, so no onset is given. A clear window, in which it stays under 1 just above the plasmon, is looked for only where the plasmon lies under 5 eV.", "The absorption of a small sphere of it in water has no strong, clear peak between 0.5 and 5 eV, but rises to 25 μm² per μm³ by 5 eV. The sphere's plasmon needs ε₁ near −3.5 and a small ε₂.", "From 2.71 eV to 3.09 eV, ε₁ is negative for one polarisation and positive for another, and that is the widest of several such stretches. But to count as hyperbolic it has to be larger in size than ε₂ in both, and no such range is 0.05 eV wide. Within that stretch it comes nearest at 2.86 eV, where ε is −0.76 + 22i along c and 0.78 + 23i perpendicular to the bc plane."]}, "run_times": {"this_property": ["r²SCAN single point with independent-particle optics (14 atoms, 300 k-points, 150-point k-mesh for the optics, 231 bands, k·p interpolation between the k-points): 2.0 min on 16 vCPUs (AMD EPYC)."]}}